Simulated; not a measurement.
{"material": "amorphous SiO₂/largely crystalline HfO₂ with an oxide layer of 50% Nb and 50% Sc, at 10.9×10¹⁴ cations/cm²", "family": "thinner and thicker dipole layers between amorphous silica and largely crystalline hafnia", "design": {"dopant": "Nb", "codopant": "Sc", "share": 50, "cations": 12}, "added_cations_1e14_per_cm2": {"Nb": 5.44, "Sc": 5.44}, "method": "Learned potentials made this structure. NEP89 quenched the two films, and PET-MAD relaxed them, and then, with every mass set to 25 u, melted the middle of the stack at 5000 K, held it at 3200 K for 4.5 ps, cooled it to 1400 K in 9 ps and then to 100 K, and relaxed it. r²SCAN at 500 eV (PAW, Γ point, dipole correction) then relaxed it for up to 12 steps, towards 0.12 eV/Å. Atoms tagged 0 stayed where the potentials put them, and those tagged 2 moved as one body. The undoped stacks' and crystalline oxides' values were calculated beforehand in the DFT code, with the same PAW files. A threshold shift is the vacuum step of a blank, which is the same stack with a layer of HfO₂, less this stack's. The blank's layer has as many cations as this one. What HSE06 adds to the blank is taken from a blank with eight. No cell was tested for whether bonds still join the silica to the hafnia.", "check_against_measurements": "At this dose the method failed its check. With La, Al and Y, mean shifts from the blank were 0.37 V off, where predicting no shift gives 0.29, though the three came out in the measured order. From the stack with no layer, which wasn't the check's zero, they were 0.20 V off. The measured values were interpolated or scaled from other doses, and the other elements and quantities are unchecked at this one. No measured shift was compared for Nb. Measured with Sc alone, in other stacks: −0.05 V for a whole film of its oxide, with fixed charge taken out (Adachi et al., ECS Transactions 11(4), 157, 2007).", "limits": "There is no silicon channel, gate metal or fixed charge, and the layer was put at the interface by hand. The potentials have no explicit long-range electrostatics. PET-MAD's energies favour large dipoles more than r²SCAN's do, so it probably exaggerates differences between layers. The slab's free faces can set its gap. The melt's height is fixed by an assumed volume for each oxide, which the added thickness mostly repeats.", "note": "This is one small glass. Its step scatters from glass to glass by 0.6 to 1.2 V, depending on the layer, so only the mean of many is a prediction. A state's shares are as the DFT code divides it among the atoms, and another division would give other shares.", "zero_of_the_shifts": "The blank only adds HfO₂ to HfO₂, which should shift nothing, yet its vacuum step lies 0.41 ± 0.05 V from that of the stack with no layer, for an unknown cause. So the zero of these shifts is unsure by about that much, and those from the blank were mostly more negative than the measured ones. This layer's mean shift is negative from the blank and positive from the stack with no layer, so the calculation doesn't show which way it moves a threshold.", "threshold_shift_of_all_cells_V": {"mean": -0.199, "standard_error": 0.065, "cells": 128, "mean_from_the_stack_with_no_layer": 0.211}, "r2SCAN": {"vacuum_step_hafnia_less_silica_eV": -2.302, "slab_gap_eV": 0.524, "highest_filled_state_shares": {"Si": 0.07, "O": 0.93, "Hf": 0.0, "Sc": 0.0, "Nb": 0.0}, "lowest_empty_state_shares": {"Si": 0.01, "O": 0.33, "Hf": 0.03, "Sc": 0.02, "Nb": 0.62}, "threshold_shift_V": 0.389, "largest_force_left_eV_per_angstrom": 0.084, "dopants": {"Nb": {"effective_coordination_number": 4.58, "oxygen_bond_angstrom": 1.909, "share_of_its_oxygens_on_Si": 0.32, "share_of_its_oxygens_on_Hf": 0.28}, "Sc": {"effective_coordination_number": 4.86, "oxygen_bond_angstrom": 2.07, "share_of_its_oxygens_on_Si": 0.22, "share_of_its_oxygens_on_Hf": 0.48}}, "Si_O_Si_bridges": 41, "oxygens_on_one_Si": 14, "O_O_bonds": 0}, "structure_from_the_learned_potentials": {"cell_angstrom": [10.5, 10.5, 31.0], "elements": "Si O Si O O O O O O Si O O O O Si Si O Si O Si O O O O Si O Si Si O O Si O O Si Si Si O O O Si O Si O O O Si Si Si Si O O O O O O O O O O O Si Si O O Si O O Si O O O O O O O Hf Hf O O Hf O O O Hf O O Hf O Hf O O Hf O Hf O O Hf Hf O O Hf O O Hf O O O O Hf Hf Hf O O O O O Hf O Hf O O O O O O O O Hf Hf O O O Hf Hf Hf O O O O O O Hf Hf O O O Sc Sc Nb Nb O Sc O Sc O O O O O O O Nb O O O Nb O O Nb O O Sc O Nb O Sc O O O O", "tags": "000101000011010100011110011110011111011001010010000110010001110111100011112121111121212121212111112212112121222211122122222112111221221212221222111111111111111111111111111111111111", "positions_angstrom": [[9.522, 5.212, 6.597], [1.116, 10.161, 7.808], [8.882, 2.516, 6.59], [2.85, 9.729, 12.265], [2.77, 6.05, 5.764], [6.559, 7.152, 11.004], [8.828, 3.955, 5.813], [6.67, 3.954, 9.163], [2.35, 8.626, 5.882], [1.227, 9.735, 6.218], [4.926, 2.667, 13.483], [9.126, 6.807, 10.473], [7.623, 1.512, 6.323], [4.518, 8.405, 10.187], [9.323, 7.994, 6.537], [3.4, 4.446, 9.337], [2.025, 3.406, 5.502], [4.542, 7.228, 9.048], [2.175, 1.933, 7.553], [3.147, 0.466, 11.274], [8.712, 1.056, 10.741], [0.774, 1.856, 9.695], [2.442, 1.849, 11.741], [5.944, 7.46, 8.229], [6.15, 8.318, 6.849], [4.726, 0.762, 11.486], [9.923, 6.885, 15.499], [10.207, 7.795, 9.672], [2.796, 0.281, 9.705], [8.635, 5.38, 7.965], [1.447, 2.0, 6.096], [8.608, 2.746, 13.318], [6.465, 2.467, 11.168], [5.678, 1.673, 12.416], [8.047, 6.939, 11.646], [1.471, 2.784, 10.864], [1.71, 0.561, 5.375], [4.29, 3.115, 9.68], [6.889, 9.712, 10.583], [3.375, 7.465, 6.333], [9.518, 6.581, 5.754], [7.655, 5.54, 14.11], [7.717, 8.217, 6.429], [4.265, 5.763, 9.698], [3.365, 7.484, 7.958], [2.111, 4.739, 6.478], [3.809, 9.047, 13.398], [8.258, 4.146, 8.94], [6.875, 0.624, 7.489], [3.033, 4.495, 7.774], [9.944, 7.774, 8.043], [6.742, 0.814, 13.285], [0.269, 3.085, 11.899], [5.924, 9.937, 6.941], [8.842, 2.826, 8.188], [9.593, 9.273, 10.132], [4.935, 7.755, 5.878], [0.576, 4.932, 6.977], [10.242, 9.147, 5.848], [1.191, 7.509, 10.059], [8.315, 10.176, 9.924], [5.826, 2.679, 9.617], [5.98, 1.523, 8.482], [9.045, 8.285, 15.528], [5.832, 8.581, 11.098], [8.861, 4.162, 10.422], [7.842, 5.56, 12.501], [1.67, 0.915, 8.705], [10.326, 1.927, 6.218], [8.086, 10.448, 8.334], [2.095, 4.144, 10.271], [5.375, 8.876, 12.683], [9.2, 5.706, 14.633], [10.229, 1.248, 19.893], [1.444, 4.671, 25.621], [10.168, 7.724, 21.511], [8.449, 6.116, 24.091], [1.255, 1.013, 21.97], [8.389, 8.874, 21.646], [8.408, 5.245, 20.257], [4.276, 3.695, 19.124], [1.206, 3.699, 20.957], [6.692, 2.281, 23.615], [10.383, 2.5, 21.561], [1.437, 2.228, 25.558], [3.775, 2.538, 16.363], [3.192, 3.524, 25.197], [1.431, 6.399, 21.936], [6.694, 3.531, 25.201], [8.684, 3.679, 21.532], [4.947, 9.922, 25.617], [9.444, 2.069, 18.151], [10.19, 7.523, 23.6], [3.109, 7.766, 21.556], [4.427, 9.449, 17.888], [10.102, 6.347, 19.98], [4.687, 10.42, 19.838], [1.344, 10.352, 20.368], [6.697, 10.25, 23.804], [8.45, 9.928, 25.615], [8.464, 10.308, 20.166], [3.197, 4.995, 23.805], [6.442, 9.518, 15.854], [6.582, 7.942, 21.489], [10.193, 10.25, 23.794], [6.522, 4.021, 20.182], [3.192, 2.274, 23.609], [6.268, 1.834, 15.906], [4.947, 0.865, 24.095], [10.197, 8.777, 25.183], [1.444, 0.862, 24.082], [10.185, 2.277, 23.604], [1.747, 5.029, 15.538], [0.813, 2.302, 17.501], [6.62, 9.54, 19.873], [8.445, 2.235, 25.567], [4.947, 6.113, 24.094], [3.249, 7.567, 13.754], [3.198, 8.776, 25.187], [6.707, 7.529, 23.609], [3.2, 7.522, 23.605], [3.199, 10.246, 23.797], [4.941, 4.674, 25.625], [10.047, 6.231, 16.955], [1.422, 8.905, 21.81], [1.446, 7.48, 25.553], [5.338, 1.306, 21.243], [6.029, 2.958, 18.435], [6.962, 2.424, 21.47], [8.456, 7.485, 25.566], [6.696, 5.001, 23.812], [8.42, 1.054, 21.882], [8.444, 0.869, 24.089], [1.446, 6.108, 24.087], [2.75, 2.676, 18.173], [4.94, 2.231, 25.571], [8.519, 6.349, 21.999], [4.952, 7.481, 25.564], [8.446, 4.679, 25.622], [10.195, 4.995, 23.801], [4.899, 6.403, 21.903], [6.702, 8.778, 25.193], [10.192, 3.525, 25.193], [1.448, 9.922, 25.608], [4.796, 8.989, 21.507], [10.201, 9.19, 19.951], [4.993, 5.49, 20.052], [7.269, 9.324, 13.852], [7.955, 9.06, 16.842], [7.919, 1.93, 14.921], [2.744, 1.073, 19.436], [0.373, 4.473, 16.936], [8.252, 8.216, 12.642], [1.376, 5.38, 20.062], [4.015, 10.037, 14.66], [8.954, 2.723, 16.262], [8.529, 0.23, 14.994], [4.314, 5.194, 15.119], [4.167, 7.488, 16.237], [6.797, 6.766, 14.733], [2.941, 9.045, 19.784], [2.53, 6.692, 15.339], [0.82, 7.404, 14.849], [5.118, 1.239, 18.267], [4.954, 6.508, 18.331], [8.994, 2.688, 11.546], [1.832, 4.488, 18.296], [3.094, 6.537, 19.896], [3.541, 7.762, 18.16], [6.833, 6.552, 20.08], [7.591, 1.807, 19.451], [4.842, 0.24, 16.311], [8.692, 10.446, 17.98], [5.049, 3.544, 15.228], [2.0, 7.363, 17.237], [5.824, 6.37, 16.459], [6.93, 4.125, 14.564], [7.328, 7.561, 17.551], [6.007, 4.295, 16.955], [9.258, 3.957, 18.732]]}, "structure_after_r2SCAN": {"cell_angstrom": [10.5, 10.5, 31.0], "elements": "Si O Si O O O O O O Si O O O O Si Si O Si O Si O O O O Si O Si Si O O Si O O Si Si Si O O O Si O Si O O O Si Si Si Si O O O O O O O O O O O Si Si O O Si O O Si O O O O O O O Hf Hf O O Hf O O O Hf O O Hf O Hf O O Hf O Hf O O Hf Hf O O Hf O O Hf O O O O Hf Hf Hf O O O O O Hf O Hf O O O O O O O O Hf Hf O O O Hf Hf Hf O O O O O O Hf Hf O O O Sc Sc Nb Nb O Sc O Sc O O O O O O O Nb O O O Nb O O Nb O O Sc O Nb O Sc O O O O", "tags": "000101000011010100011110011110011111011001010010000110010001110111100011112121111121212121212111112212112121222211122122222112111221221212221222111111111111111111111111111111111111", "positions_angstrom": [[9.522, 5.212, 6.597], [1.116, 10.161, 7.808], [8.882, 2.516, 6.59], [2.901, 9.677, 12.259], [2.77, 6.05, 5.764], [6.639, 7.089, 11.012], [8.828, 3.955, 5.813], [6.67, 3.954, 9.163], [2.35, 8.626, 5.882], [1.227, 9.735, 6.218], [4.963, 2.577, 13.47], [9.208, 6.788, 10.472], [7.623, 1.512, 6.323], [4.575, 8.377, 10.209], [9.323, 7.994, 6.537], [3.404, 4.446, 9.338], [2.025, 3.406, 5.502], [4.542, 7.228, 9.048], [2.175, 1.933, 7.553], [3.179, 0.417, 11.261], [8.752, 1.04, 10.72], [0.789, 1.848, 9.711], [2.486, 1.806, 11.747], [5.944, 7.46, 8.229], [6.15, 8.318, 6.849], [4.767, 0.694, 11.471], [9.998, 6.762, 15.494], [10.318, 7.776, 9.662], [2.81, 0.276, 9.694], [8.635, 5.38, 7.965], [1.447, 2.0, 6.096], [8.668, 2.651, 13.32], [6.487, 2.438, 11.162], [5.725, 1.602, 12.389], [8.137, 6.877, 11.638], [1.515, 2.755, 10.879], [1.71, 0.561, 5.375], [4.301, 3.115, 9.681], [6.963, 9.658, 10.601], [3.375, 7.465, 6.333], [9.518, 6.581, 5.754], [7.722, 5.436, 14.098], [7.717, 8.217, 6.429], [4.276, 5.761, 9.697], [3.365, 7.484, 7.958], [2.111, 4.739, 6.478], [3.871, 8.975, 13.365], [8.258, 4.146, 8.94], [6.875, 0.624, 7.489], [3.033, 4.495, 7.774], [9.944, 7.774, 8.043], [6.789, 0.747, 13.264], [0.306, 3.042, 11.916], [5.924, 9.937, 6.941], [8.842, 2.826, 8.188], [9.655, 9.26, 10.12], [4.935, 7.755, 5.878], [0.576, 4.932, 6.977], [10.242, 9.147, 5.848], [1.28, 7.503, 10.025], [8.37, 10.14, 9.907], [5.832, 2.677, 9.612], [5.98, 1.523, 8.482], [9.135, 8.169, 15.521], [5.911, 8.515, 11.09], [8.884, 4.134, 10.413], [7.928, 5.485, 12.495], [1.67, 0.915, 8.705], [10.326, 1.927, 6.218], [8.086, 10.448, 8.334], [2.119, 4.126, 10.295], [5.44, 8.804, 12.678], [9.259, 5.573, 14.653], [10.3, 1.13, 19.883], [1.51, 4.563, 25.61], [10.237, 7.619, 21.5], [8.515, 6.008, 24.08], [1.322, 0.912, 21.964], [8.456, 8.763, 21.638], [8.475, 5.118, 20.253], [4.348, 3.572, 19.099], [1.243, 3.586, 20.945], [6.758, 2.172, 23.604], [10.432, 2.378, 21.548], [1.503, 2.119, 25.547], [3.836, 2.439, 16.369], [3.258, 3.415, 25.186], [1.502, 6.286, 21.922], [6.76, 3.422, 25.19], [8.74, 3.569, 21.54], [5.013, 9.813, 25.606], [9.516, 1.948, 18.138], [10.256, 7.415, 23.589], [3.177, 7.645, 21.544], [4.469, 9.322, 17.864], [10.162, 6.236, 19.983], [4.758, 10.288, 19.822], [1.415, 10.249, 20.369], [6.763, 10.142, 23.793], [8.516, 9.82, 25.604], [8.528, 10.189, 20.15], [3.263, 4.886, 23.794], [6.51, 9.408, 15.863], [6.659, 7.816, 21.472], [10.259, 10.141, 23.783], [6.588, 3.896, 20.168], [3.258, 2.165, 23.599], [6.311, 1.729, 15.865], [5.013, 0.756, 24.084], [10.263, 8.669, 25.172], [1.51, 0.753, 24.072], [10.251, 2.169, 23.593], [1.836, 4.917, 15.53], [0.881, 2.185, 17.493], [6.694, 9.402, 19.854], [8.511, 2.127, 25.556], [5.013, 6.004, 24.083], [3.323, 7.491, 13.735], [3.264, 8.667, 25.177], [6.773, 7.42, 23.598], [3.266, 7.413, 23.594], [3.265, 10.138, 23.786], [5.007, 4.565, 25.614], [10.128, 6.114, 16.954], [1.496, 8.797, 21.808], [1.512, 7.372, 25.542], [5.413, 1.177, 21.221], [6.091, 2.83, 18.41], [7.029, 2.307, 21.451], [8.522, 7.376, 25.555], [6.762, 4.892, 23.801], [8.491, 0.943, 21.87], [8.51, 0.76, 24.078], [1.512, 5.999, 24.076], [2.812, 2.566, 18.16], [5.006, 2.122, 25.56], [8.575, 6.243, 21.99], [5.018, 7.373, 25.553], [8.512, 4.57, 25.611], [10.261, 4.886, 23.79], [4.963, 6.278, 21.893], [6.768, 8.67, 25.182], [10.258, 3.416, 25.182], [1.514, 9.813, 25.597], [4.869, 8.862, 21.492], [10.275, 9.08, 19.955], [5.061, 5.368, 20.027], [7.315, 9.247, 13.832], [8.04, 8.946, 16.826], [7.977, 1.828, 14.901], [2.829, 0.956, 19.426], [0.451, 4.35, 16.894], [8.319, 8.132, 12.669], [1.43, 5.264, 20.045], [4.081, 9.941, 14.645], [8.997, 2.611, 16.267], [8.582, 0.126, 15.002], [4.376, 5.085, 15.088], [4.235, 7.363, 16.223], [6.865, 6.658, 14.727], [3.008, 8.924, 19.783], [2.615, 6.583, 15.299], [0.896, 7.273, 14.838], [5.23, 1.094, 18.255], [5.019, 6.397, 18.315], [9.038, 2.66, 11.525], [1.896, 4.372, 18.285], [3.162, 6.417, 19.876], [3.585, 7.634, 18.144], [6.902, 6.423, 20.068], [7.669, 1.688, 19.45], [4.914, 0.115, 16.292], [8.778, 10.323, 17.979], [5.1, 3.438, 15.204], [2.062, 7.249, 17.208], [5.906, 6.25, 16.45], [6.985, 4.027, 14.559], [7.421, 7.446, 17.54], [6.067, 4.181, 16.947], [9.33, 3.832, 18.744]]}, "run_times": ["melt and quench of 2 cells with the learned potential PET-MAD, 64 runs (180 atoms): 2,268 to 5,567 s each on 4 vCPUs (AMD EPYC, Intel Xeon).", "r²SCAN relaxation, 128 runs (180 atoms): 93 to 1,139 s each on 16 vCPUs (AMD EPYC, Intel Xeon).", "HSE06 single point, 4 runs (180 atoms): 490 to 1,133 s each on 16 vCPUs (AMD EPYC, Intel Xeon)."]}